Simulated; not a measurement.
{"formula": "Mn4SbSe8", "space_group": "R-3m", "property": "relaxed structure and formation energy", "method": {"name": "r²SCAN", "program": "dft", "known_error": "On magnetic metals in our tests, it missed measured formation enthalpies by 0.08 eV per atom and volumes by 2% on average. Its competing phases and elements may have used any of our builds. Put on one zero, their energies agreed within 0.13 meV per atom in nine of ten, but about one magnetic run in fifty ended in another state."}, "notes": ["A learned potential took the relaxation's first steps, and DFT finished it. No distortion of lower symmetry was looked for, except any that an order of spins or orbitals brings, so the crystal may be unstable against one.", "The values with spin–orbit coupling rest on a further run, with no atom moved and the spins started along c. All the others leave it out.", "The hull is built from a list of measured and predicted phases of these elements, in the same method. Most of those were relaxed by a learned potential and then loosely by DFT, which in a few left the potential's cell as it was.", "In our tests the cohesive energies of 22 transition metals missed by 0.4 eV per atom on average, and a compound carries its elements' errors in proportion.", "The states at the Fermi level are averaged over about 0.1 eV.", "A label such as Mn1 counts that element's sites, in the structure's order.", "Our list of phases has no other structure of this formula, so none was compared.", "Without a U, r²SCAN can turn an insulating sulfide or selenide with moments into a metal, as r²SCAN did GaV₄S₈ in our tests, though most such metals had no gap in HSE06 either.", "r²SCAN can give a metal moments that are too large, or that the real one lacks, and can choose the wrong order."], "caution": "Some of these results are doubtful; see the notes after them.", "values": {"formation_energy_eV_per_atom": -0.61, "energy_above_hull_meV_per_atom": 52, "cohesive_energy_eV_per_atom": 3.35, "band_gap_eV": 0.0, "states_at_fermi_level_per_eV_per_atom": 0.28, "unenhanced_sommerfeld_coefficient_mJ_per_K2_per_mol_of_atoms": 0.66, "density_g_per_cm3": 5.21, "volume_Å3_per_atom": 23.86, "magnetic_order": "ferromagnetic", "kind_of_order_is_decided_in_this_method": true, "net_moment_μB_per_formula_unit": 15.0, "formation_energy_with_spin_orbit_eV_per_atom": -0.608, "band_gap_with_spin_orbit_eV": 0.0, "states_at_fermi_level_with_spin_orbit_per_eV_per_atom": 0.28, "dimensions_of_bonding": 3, "is_polar": false, "nearest_neighbours_Å": {"Mn–Se": 2.53, "Sb–Se": 2.81}, "neighbours": {"Mn1": "6 Se at 2.58 Å [MnSe₆ octahedron]", "Mn2": "6 Se (2 at 2.53 and 4 at 2.58 Å) [MnSe₆ octahedron]", "Sb": "6 Se at 2.81 Å [SbSe₆ octahedron, angles 82 to 98°]", "Se1": "3 Mn at 2.53 Å", "Se2": "3 Mn at 2.58 Å and 1 Sb at 2.81 Å"}, "shortest_distances_of_other_pairs_Å": {"Mn–Mn": 3.7, "Mn–Sb": 3.91}, "lowest_mixture_of_other_formulas": [{"formula": "MnSe2", "space_group": "P-3m1", "share_of_atoms": 0.577, "formation_energy_eV_per_atom": -0.675, "structure_is_by_analogy": true}, {"formula": "MnSb2Se4", "space_group": "C2/m", "share_of_atoms": 0.269, "formation_energy_eV_per_atom": -0.477, "structure_is_from": "the Materials Project"}, {"formula": "MnSe", "space_group": "F-43m", "share_of_atoms": 0.154, "formation_energy_eV_per_atom": -0.94, "structure_is_from": "the Materials Project"}], "energy_above_that_mixture_meV_per_atom": 52}, "structure": {"cell": {"a": 7.396, "c": 19.645}, "sites": [["Mn", "3a", 0, 0, 0], ["Mn", "9e", 0.5, 0, 0], ["Sb", "3b", 0, 0, 0.5], ["Se", "6c", 0, 0, 0.2642], ["Se", "18h", 0.1662, 0.8338, 0.5931]], "relaxed_in": "r²SCAN", "before_relaxation": {"source": "a calculated one from the Alexandria database", "space_group": "R-3m", "cell": {"a": 7.345, "c": 20.19}, "sites": [["Mn", "3a", 0, 0, 0], ["Mn", "9e", 0.5, 0, 0], ["Sb", "3b", 0, 0, 0.5], ["Se", "6c", 0, 0, 0.266], ["Se", "18h", 0.166, 0.834, 0.5953]]}}, "notes_on_the_results": {"notes": ["Through its 6 Se, Mn1 shares edges with 6 Mn, and corners with 6 Sb. Through its 6 Se, Mn2 shares edges with 6 Mn and 2 Sb. Through its 6 Se, Sb shares edges with 6 Mn, and corners with 6 Mn.", "The formation energy is relative to antiferromagnetic δ-Mn (lower in r²SCAN than its usual form), rhombohedral Sb and trigonal Se.", "The MnSe₂ in the mixture lies 46 meV per atom below a measured form, which is in space group Pa-3 (COD 1010097).", "The MnSe in the mixture lies 40 meV per atom below its usual form, which is in space group Fm-3m (COD 1541251).", "The Mn ions lie on a symmetry axis and, by a rough count from the net moment, may have their d level partly filled, and no run started from a Jahn–Teller distortion that alternates from ion to ion. So r²SCAN could have missed a gap that needs such a distortion, or an order of the orbitals or charges."]}, "run_times": {"relaxation_and_ground_state": ["The learned potential PET-OMat, first guess at the structure, which DFT may not use (13 atoms): 7 s on 4 vCPUs (AMD EPYC).", "r²SCAN single point, 2 runs (spin-polarised): 19 s (26 atoms, 25 k-points) and 28 s (13 atoms, 50 k-points) on 4 vCPUs.", "r²SCAN single point, 16 runs (spin-polarised): from 6 s (13 atoms, 162 k-points, light settings) to 1.9 min (26 atoms, 100 k-points, light settings) on 16 vCPUs, summing to 8.4 min.", "r²SCAN relaxation, 4 runs (spin-polarised): from 11 s (13 atoms, 5×5×5 k-mesh, 6 steps) to 68 s (52 atoms, 49 k-points, 6 steps) on 16 vCPUs, summing to 2.5 min.", "r²SCAN single point with band energies, 2 runs (13 atoms, 400 k-points, spin-polarised): 19 s (bands at 14 k-points) and 60 s (bands at 101 k-points) on 16 vCPUs.", "r²SCAN single point with density of states (13 atoms, 4×4×4 k-mesh, 8×8×8 k-mesh for the density of states, spin-polarised): 12 s on 16 vCPUs (AMD EPYC).", "r²SCAN+SOC single point with density of states (13 atoms, 4×4×4 k-mesh, 8×8×8 k-mesh for the density of states): 28 s on 16 vCPUs (AMD EPYC).", "Together these used 3.5 vCPU-hours."]}}